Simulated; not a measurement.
{"step": "SiH2SiH2* → 2 SiH2*", "face": "C54-TiSi₂(131)", "about": "Part of a network of reactions for the thermal atomic layer deposition of TiSi2 on itself. The slab was cut from the crystal at rev-vdW-DF2's lattice (a = 4.805, b = 8.267, c = 8.541 Å), and is 7.5 Å thick, with its lowest 50% of atoms held and Si and Ti outermost. In rev-vdW-DF2 its surface energy is 10% above that of the lowest face that was tried, (111), at chemical potentials midway between those of the film's equilibria with its two neighbouring solids. In rev-vdW-DF2's tests of this slab with Cl, CO and an adatom, a finer k-mesh than the energies' moved an energy of adsorption by up to 0.01 eV (0.8%), a wider cell (where the site was the same) by 0.008 eV (0.5%), and more held layers by 0.01 eV (0.7%), where the percentages are of those energies' mean size. By rev-vdW-DF2's static energies this ending would take up more Si even at the film's Si-poor limit, so a lone fragment here binds to a face that would probably be partly covered. The film is taken to be this form of the crystal, though it may grow in another, or be amorphous.", "method": "Plane-wave PAW DFT in our DFT code. rev-vdW-DF2 made the structures and vibrations, from starts that learned potentials proposed, and r²SCAN+rVV10, optB88-vdW and RPBE are single points on those structures. optB88-vdW is close kin to rev-vdW-DF2, so their agreement shows little, and RPBE has no dispersion, so it binds large fragments too weakly. A star marks what is adsorbed. Each fragment is alone in its cell on a clean face, where a film that grows is crowded and rough. Energies are electronic, with no zero-point energy unless they say so. The slab is Ti24Si48, with its lowest 36 atoms held, in a cell of 1.11 nm² by 25 Å, with a dipole correction. Its k-mesh is 2×2 shifted for structures and 3×3 shifted for energies, which are extrapolated from a Gaussian smearing of 0.2 eV. Each energy had a search for lower electronic states. rev-vdW-DF2's also tested for a magnet, and the other methods have spin only where it found one. Wavenumbers are with the slab held still, so by the reduced mass the stretch of a bond to one of its atoms is too low, by up to about half where that atom is much the lighter. Reactants and products are each at their lowest found, and apart, from runs that aren't among those timed here. Atoms count as bonded within 1.22 times the sum of their covalent radii plus 0.1 Å, and hollows of different stacking aren't told apart.", "search": "The learned potential PET-MAD began 18 scans and 40 guesses with the bonds half made, and refined the lowest, which it also tried at 24 other places. Another learned potential climbed from 32 copies of the lowest tops. DFT tried 2 of the lowest paths, and a lower one may exist. Moves between sites and conformers are taken to be faster than the step. One calculator jumped between all these structures, which is the likely cause of any warning on its trajectory's energy.", "known_errors": ["Against 15 barriers of small molecules on Ru, Rh, Ir and NiAl, derived from measurements (three are those of functionals that match molecular beams, one of them RPBE), the mean absolute error was 0.41 eV (46% of the mean size) in rev-vdW-DF2, 0.50 (55%) in r²SCAN+rVV10, 0.35 (39%) in optB88-vdW and 0.16 (18%) in RPBE. On average rev-vdW-DF2 put the 7 from the gas 0.56 eV (77%) too low, the 5 splittings on the surface 0.29 eV (31%) too low and the 3 recombinations 0.28 eV (22%) too high. In rev-vdW-DF2, 29 differences between them of over 0.2 eV (0.87 on average) were 58% off, and 86% had the right sign. So rev-vdW-DF2 missed our pass mark (0.2 eV and 25%, with differences under 50% off and 85% right in sign). RPBE met it. Trends between faces are barely tested. No measured case had a halogen, a precursor or a large ligand, or was on Mo or a silicide.", "A random 162 steps were searched again on PET-MAD alone, about three times as hard and from another seed. In rev-vdW-DF2 its top was over 0.1 eV lower (about 14% of a typical barrier) in 24, and that much higher in 11. Only 10 of the lower ones were converged saddles that lead to the products, and those were at most 0.5 eV lower.", "As a test of the program alone, VASP made r²SCAN+rVV10 single points on the same structures for 1099 steps of smaller fragments without spin. Its barriers differed from our DFT code's by a mean 0.004 eV (0.6% of their mean size), and by at most 0.03."], "outcome": "The top is a saddle that was converged on DFT's forces, with a negative curvature along its mode. DFT relaxations from its two sides gave the structures before and after it. Those could stop at 0.05 eV/Å, so either may be a shelf and no true minimum.", "top_above_the_reactants_eV": {"rev-vdW-DF2": 0.19, "r²SCAN+rVV10": 0.22, "optB88-vdW": 0.24, "RPBE": 0.26, "range": "0.07 eV, 31% of their mean size (0.05 eV without RPBE)"}, "reaction_energy_eV": {"rev-vdW-DF2": -0.94, "r²SCAN+rVV10": -1.1, "optB88-vdW": -0.88, "RPBE": -0.9, "range": "0.22 eV, 23% of their mean size (0.22 eV without RPBE)", "signs": "agree"}, "rates": {"about": "By transition-state theory, at kT/h over the highest in free energy of the top and the two sides, with no tunnelling, diffusion or count of equivalent paths. Where two fragments meet, a constant is per site, and is to be multiplied by both coverages. The adsorbate's atoms vibrate harmonically on a rigid slab, with imaginary modes and those under 50 cm⁻¹ raised to that, which understates the entropy of what is loosely bound.", "°C": [200, 300, 400], "forward": {"rev-vdW-DF2_zero_point_change_to_the_top_eV": -0.03, "rev-vdW-DF2_prefactor_over_the_top_at_300_°C_per_s": "3.0e+12", "log10_rate_constant_per_s": {"rev-vdW-DF2": [10.8, 11.1, 11.3], "r²SCAN+rVV10": [10.5, 10.9, 11.1], "optB88-vdW": [10.2, 10.6, 10.9], "RPBE": [10.0, 10.5, 10.8], "range": [0.8, 0.6, 0.5], "range_without_RPBE": [0.6, 0.5, 0.4]}}, "backward": {"rev-vdW-DF2_zero_point_change_to_the_top_eV": 0.0, "rev-vdW-DF2_prefactor_over_the_top_at_300_°C_per_s": "6.9e+12", "log10_rate_constant_per_s": {"rev-vdW-DF2": [0.8, 2.9, 4.4], "r²SCAN+rVV10": [-1.1, 1.3, 3.1], "optB88-vdW": [0.9, 3.0, 4.5], "RPBE": [0.5, 2.7, 4.2], "range": [2.0, 1.7, 1.4], "range_without_RPBE": [2.0, 1.7, 1.4]}}}, "in_rev-vdW-DF2": {"apart": {"SiH2SiH2*": "Si to 1 Si and 1 Ti; Si to 1 Si and 2 Ti; H to 1 Ti", "SiH2*": "Si to 3 Si and 2 Ti; H to 1 Ti"}, "along_the_path": {"before": {"eV_against_the_top_on_the_structures_mesh": -0.08, "parting_Si1–Si4_Å": 2.44, "bonded": "Si to 1 Si and 2 Ti; H to 1 Ti (×2); Si to 2 Si and 1 Ti"}, "top": {"eV_against_the_top_on_the_structures_mesh": 0.0, "parting_Si1–Si4_Å": 2.76, "bonded": "Si to 1 Si and 2 Ti; H to 1 Ti (×2); Si to 2 Si and 1 Ti"}, "after": {"eV_against_the_top_on_the_structures_mesh": -0.06, "parting_Si1–Si4_Å": 3.37, "bonded": "Si to 1 Si and 2 Ti; H to 1 Ti (×2); Si to 2 Si and 1 Ti"}}, "at_the_top": {"bonds_to_the_slab_Å": {"Si1–Si(s)": [2.41], "Si1–Ti(s)": [2.54, 2.8], "H3–Ti(s)": [2.0], "Si4–Si(s)": [2.35, 2.46], "Si4–Ti(s)": [2.65], "H5–Ti(s)": [1.91]}, "own_bonds_Å": {"Si1–H2": 1.5, "Si1–H3": 1.6, "Si1–Si4": 2.76, "Si4–H5": 1.61, "Si4–H6": 1.5}, "bader_charge_e": -0.75, "bader_charges_e": {"Si1": 0.85, "H2": -0.6, "H3": -0.67, "Si4": 0.91, "H5": -0.63, "H6": -0.61}, "work_function_eV": {"clean": 4.38, "with_it": 4.3}, "d_band_centre_of_the_bonded_atoms_when_clean_eV": 1.14, "largest_move_of_a_slab_atom_Å": 0.41, "wavenumbers_cm-1": "122 167 178 251 281 307 428 445 472 497 518 564 1170 1286 1478 1576 2056 2079", "structure_Å": "Si1 0.00 0.00 1.61; H2 0.18 -0.31 3.07; H3 -0.72 1.42 1.83; Si4 2.64 0.80 1.60; H5 3.18 2.30 1.34; H6 2.84 0.85 3.09; Ti(s) -0.39 -1.11 -0.64; Ti(s) -1.33 1.83 -0.02; Si(s) 1.11 0.92 -0.32; Ti(s) 3.28 2.17 -0.57; Si(s) 3.87 -0.49 0.07"}}, "doubts": ["Some of these results are doubtful; see the notes after them."], "notes_on_the_results": {"doubts": ["On a rigid slab the saddle has no imaginary mode, so its lowest one is left out of the rates."]}, "run_times": ["a search for a fragment's poses with the learned potential PET-MAD (78 atoms): 102 s on 16 vCPUs (AMD EPYC).", "a search for a step's saddles with the learned potential PET-MAD (78 atoms): 855 s on 16 vCPUs (Intel Xeon).", "rev-vdW-DF2 search for a saddle and its ends in our DFT code, with the learned potential PET-MAD choosing the steps, 2 runs (78 atoms): 319 to 734 s each on 16 vCPUs (Intel Xeon).", "rev-vdW-DF2 relaxation of a slab in our DFT code (72 atoms): 31 s on 16 vCPUs (AMD EPYC).", "rev-vdW-DF2 single point on a slab in our DFT code, with a search for lower electronic states, 3 runs (72 to 78 atoms): 14 to 344 s each on 16 vCPUs (AMD EPYC).", "r²SCAN+rVV10 single point on a slab in our DFT code, with a search for lower electronic states, 2 runs (72 to 78 atoms): 103 to 104 s each on 16 vCPUs (AMD EPYC).", "optB88-vdW single point on a slab in our DFT code, with a search for lower electronic states, 2 runs (72 to 78 atoms): 31 to 44 s each on 16 vCPUs (AMD EPYC).", "RPBE single point on a slab in our DFT code, with a search for lower electronic states, 2 runs (72 to 78 atoms): 33 to 40 s each on 16 vCPUs (Intel Xeon).", "searches for saddles and their ends with a learned potential, and not DFT (78 atoms): 22 s on one shared H100.", "rev-vdW-DF2 force constants of an adsorbate by finite differences in our DFT code (78 atoms): 345 s on 16 vCPUs (AMD EPYC)."]}